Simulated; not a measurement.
{"formula": "ZrRh6Zn5", "space_group": "Cmmm", "property": "electric field gradients and quadrupole couplings", "method": {"name": "r²SCAN", "program": "dft", "known_error": "In our tests on 74 crystals, 83 quadrupole couplings of various elements lay typically 10% from the measured ones, and within 25% four times in five, though small ones can be far off."}, "notes": ["The gradients are for atoms at rest. Vzz is the tensor's principal value of largest size. A coupling is the size of eQVzz/h, for the isotope's tabulated quadrupole moment Q (Stone, IAEA, INDC(NDS)-0833, 2021). A site's number counts its element's sites in the structure's order."], "caution": "Some of these results are doubtful; see the notes after them.", "structure": {"cell": {"a": 4.299, "b": 12.815, "c": 6.077}, "sites": [["Zr", "2a", 0, 0, 0], ["Rh", "4l", 0, 0.5, 0.2603], ["Rh", "8n", 0, 0.17, 0.2548], ["Zn", "2d", 0, 0, 0.5], ["Zn", "4i", 0, 0.3331, 0], ["Zn", "4j", 0, 0.3345, 0.5]], "relaxed_in": "r²SCAN", "starting_structure": "a calculated one from the Alexandria database"}, "values": {"sites": {"Zr": {"Vzz_1e21_V_per_m2": null}, "Rh1": {"Vzz_1e21_V_per_m2": -3.47, "asymmetry": 0.62}, "Rh2": {"Vzz_1e21_V_per_m2": 3.57, "asymmetry": 0.0}, "Zn1": {"Vzz_1e21_V_per_m2": 0.76, "asymmetry": 0.61, "Vzz_axis": "along a", "isotope": "67Zn", "quadrupole_coupling_size_MHz": 2.25, "highest_NQR_line_MHz": 0.635}, "Zn2": {"Vzz_1e21_V_per_m2": 0.49, "asymmetry": 0.24, "Vzz_axis": "along c", "isotope": "67Zn", "quadrupole_coupling_size_MHz": 1.45, "highest_NQR_line_MHz": 0.429}, "Zn3": {"Vzz_1e21_V_per_m2": -0.34, "asymmetry": 0.8, "Vzz_axis": "along a", "isotope": "67Zn", "quadrupole_coupling_size_MHz": 0.998, "highest_NQR_line_MHz": 0.273}}}, "ground_state": {"method": "r²SCAN", "program": "dft", "energy_above_hull_meV_per_atom": 0, "magnetic_order": "none"}, "notes_on_the_results": {"notes": ["In 10²¹ V/m², Vzz comes out as +0.57 (asymmetry 0.60) at Zr. That isn't given as a value, since it changes much with the k-points.", "At Zn1, a coarser mesh of k-points changes the gradient by 7%.", "At Zn2, a coarser mesh of k-points changes the gradient by 5%.", "At Zn3, a coarser mesh of k-points changes the gradient by 7%.", "At Rh1 and Rh2, a coarser mesh of k-points may change the gradient by up to a quarter, or by 0.04 × 10²¹ V/m² where it is small.", "Where the asymmetry is near 1, Vzz's sign and axis say little."]}, "run_times": {"this_property": ["r²SCAN single point with electric field gradients (12 atoms, 1,050 k-points): 18 s on 16 vCPUs (AMD EPYC).", "r²SCAN single point with electric field gradients (12 atoms, 540 k-points): 34 s on 4 vCPUs (AMD EPYC).", "Together these used 7.1 vCPU-minutes."]}}